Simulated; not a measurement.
{"formula": "TlGaMo2O8", "space_group": "P-3m1", "property": "electric field gradients and quadrupole couplings", "method": {"name": "r²SCAN", "program": "dft", "known_error": "In our tests on 74 crystals, 83 quadrupole couplings of various elements lay typically 10% from the measured ones, and within 25% four times in five, though small ones can be far off."}, "notes": ["The gradients are for atoms at rest. Vzz is the tensor's principal value of largest size. A coupling is the size of eQVzz/h, for the isotope's tabulated quadrupole moment Q (Stone, IAEA, INDC(NDS)-0833, 2021). A site's number counts its element's sites in the structure's order.", "Spin–orbit coupling is left out, which can move the gradients at and beside Tl. In our tests it moved some heavy elements' by next to nothing, and Bi's in Bi₂Se₃ by over half.", "We haven't compared a gradient at Tl with measurement, so the known error doesn't cover it.", "The remaining notes are on the crystal's structure and ground state.", "In a wide-gap oxide of Ti, V, Nb, Ta, Mo or W, the gap in r²SCAN is typically 0 to 15% below the measured edge of absorption, by our tests."], "values": {"sites": {"Tl": {"Vzz_1e21_V_per_m2": -9.89, "asymmetry": 0.0}, "Ga": {"Vzz_1e21_V_per_m2": -0.38, "asymmetry": 0.0, "Vzz_axis": "along c", "isotope": "69Ga", "quadrupole_coupling_size_MHz": 1.56, "highest_NQR_line_MHz": 0.779}, "Mo": {"Vzz_1e21_V_per_m2": 1.91, "asymmetry": 0.0, "isotope": "95Mo", "quadrupole_coupling_size_MHz": 1.02, "highest_NQR_line_MHz": 0.305}, "O1": {"Vzz_1e21_V_per_m2": 0.9, "asymmetry": 0.0, "isotope": "17O", "quadrupole_coupling_size_MHz": 0.559, "highest_NQR_line_MHz": 0.168}, "O2": {"Vzz_1e21_V_per_m2": 5.26, "asymmetry": 0.18, "isotope": "17O", "quadrupole_coupling_size_MHz": 3.26, "highest_NQR_line_MHz": 0.971}}}, "structure": {"cell": {"a": 5.651, "c": 7.361}, "sites": [["Tl", "1a", 0, 0, 0], ["Ga", "1b", 0, 0, 0.5], ["Mo", "2d", "1/3", "2/3", 0.2677], ["O", "2d", "1/3", "2/3", 0.0338], ["O", "6i", 0.1606, 0.8394, 0.3426]], "relaxed_in": "r²SCAN", "starting_structure": "a calculated one from the Open Quantum Materials Database"}, "ground_state": {"method": "r²SCAN", "program": "dft", "energy_above_hull_meV_per_atom": 6, "magnetic_order": "none"}, "notes_on_the_results": {"notes": ["By Löwdin's projections, Ga's p orbital along the axis of Vzz holds 0.44 electrons, and the two across it 0.42 each on average. These counts move charge from anions to cations, so they compare only between sites with like neighbours, and to about 0.03 electron. In our tests an imbalance of under 0.2 electron followed the gradient poorly."]}, "run_times": {"this_property": ["r²SCAN single point with electric field gradients (12 atoms, 240 k-points): 10 s on 4 vCPUs (Intel Xeon).", "r²SCAN single point (12 atoms, 240 k-points): 13 s on 4 vCPUs (Intel Xeon).", "Together these used 92 vCPU-seconds."]}}